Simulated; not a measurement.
{"formula": "Rb3Ca2US6", "space_group": "C2/m", "property": "electric field gradients and quadrupole couplings", "method": {"name": "r²SCAN+rVV10", "program": "dft", "known_error": "In our tests on 74 crystals, none a known magnet or with a U, 83 quadrupole couplings lay typically 10% from the measured ones, but small ones can be far off, and in four salts with nearly degenerate d orbitals Fe's Mössbauer splittings were mostly 1.6 to 3 times too large."}, "notes": ["The gradients are for atoms at rest. Vzz is the tensor's principal value of largest size. A coupling is the size of eQVzz/h, for the isotope's tabulated quadrupole moment Q (Stone, IAEA, INDC(NDS)-0833, 2021). A site's number counts its element's sites in the structure's order.", "Spin–orbit coupling is left out, which can move the gradients at and beside U. In our tests it moved some heavy elements' by next to nothing, and Bi's in Bi₂Se₃ by over half.", "The gradients are those of the magnetic state, whose order, uneven filling of the orbitals or slight distortion can give a site a gradient or an asymmetry that the structure's symmetry forbids. Where it makes a site's atoms differ, the largest is given. An NQR line leaves out the hyperfine field of that order, which would split it.", "The remaining notes are on the crystal's structure and ground state.", "A partly filled 5f shell has several states in r²SCAN, and a calculation can end in one that is up to 0.1 eV per atom above the lowest, with another gap and another ranking of the magnetic orders.", "The ground state's moments on uranium are the spins alone, without the orbital moments that spin–orbit coupling brings. The real moments on uranium, and their order, may be quite different, or they may vanish.", "r²SCAN puts the filled 5f levels of uranium too high and the empty ones too low, so the real gap may be much wider than r²SCAN's.", "With spin–orbit coupling a gap in r²SCAN+rVV10 is usually too narrow, so it needn't be nearer the real one than the gap without.", "r²SCAN+rVV10 can choose the wrong magnetic order, or give one to a crystal that really has none."], "caution": "The crystal's structure or ground state is in some doubt; see the notes after the results.", "values": {"sites": {"Rb1": {"Vzz_1e21_V_per_m2": -7.37, "asymmetry": 0.06, "Vzz_axis": "at 38° to its shortest bond (to S)", "isotope": "87Rb", "quadrupole_coupling_size_MHz": 23.8, "highest_NQR_line_MHz": 11.9}, "Rb2": {"Vzz_1e21_V_per_m2": -6.73, "asymmetry": 0.04, "Vzz_axis": "at 37° to its shortest bond (to S)", "isotope": "87Rb", "quadrupole_coupling_size_MHz": 21.7, "highest_NQR_line_MHz": 10.9}, "Ca": {"Vzz_1e21_V_per_m2": 1.06, "asymmetry": 0.16, "isotope": "43Ca", "quadrupole_coupling_size_MHz": 1.05, "highest_NQR_line_MHz": 0.223}, "U": {"Vzz_1e21_V_per_m2": null}, "S1": {"Vzz_1e21_V_per_m2": 0.83, "asymmetry": 0.17, "isotope": "33S", "quadrupole_coupling_size_MHz": 1.4, "highest_NQR_line_MHz": 0.702}, "S2": {"Vzz_1e21_V_per_m2": 0.84, "asymmetry": 0.33, "isotope": "33S", "quadrupole_coupling_size_MHz": 1.41, "highest_NQR_line_MHz": 0.717}}}, "structure": {"cell": {"a": 7.089, "b": 12.266, "c": 7.928, "beta": 107.26}, "sites": [["Rb", "2a", 0, 0, 0], ["Rb", "4g", 0, 0.3262, 0], ["Ca", "4h", 0, 0.166, 0.5], ["U", "2d", 0, 0.5, 0.5], ["S", "4i", 0.2551, 0, 0.696], ["S", "8j", 0.22, 0.3443, 0.6931]], "relaxed_in": "r²SCAN+rVV10", "starting_structure": "a calculated one from the Alexandria database"}, "ground_state": {"method": "r²SCAN+rVV10", "program": "dft", "energy_above_hull_meV_per_atom": 0, "magnetic_order": "ferromagnetic", "kind_of_order_is_decided_in_this_method": false}, "notes_on_the_results": {"notes": ["In 10²¹ V/m², Vzz comes out as +8.14 (asymmetry 0.11) at U. That isn't given as a value, since the f shell may be partly filled, and this calculation can't be relied on for which of its orbitals are filled.", "The remaining notes are on the crystal's structure and ground state.", "The magnetic order is undecided, since the lowest states are too close to rank with confidence. The spins lie 7.1 Å or more apart and hardly couple, so they would be paramagnetic at all but the lowest temperatures."]}, "run_times": {"this_property": ["r²SCAN+rVV10 single point with electric field gradients (12 atoms, 180 k-points, spin-polarised): 45 s on 16 vCPUs (Intel Xeon)."]}}